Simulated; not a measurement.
{"property": "formation energy and charge levels of a defect in a 2D semiconductor or insulator", "host": "monolayer SnS₂ (1T)", "formula": "SnS2", "defect": "Ga on a site of S", "symbol": "Ga_S", "series": ["Atoms on a site of S, in monolayer SnS₂, with what is put in changing", "Monolayers with Ga on the site of an anion, with the host changing"], "method": "Plane-wave PAW DFT in our DFT code, on a free-standing monolayer that repeats only in its plane, with no symmetry and no vibrations. r²SCAN+rVV10 made 83 rough relaxations in a cell of 36 sites at one k-point, from different sites, remade bonds, random moves and net spins, and from the lowest neutral shapes among 120 relaxations in a learned potential. The search had no starts from the learned potential PET-MAD. In 3,051 other cases its starts gave a neutral form over 0.1 eV (4% of a typical gap) below the other first starts' in 1.0%, and such a form of another defect in 2.4%. That test covered only neutral states. r²SCAN+rVV10 relaxed the lowest few at each charge in the main cell of 108 sites at Γ, and HSE06, which has no dispersion here, relaxed the lowest few of those, and each charge's shape at the next. r²SCAN+rVV10 also tried HSE06's lowest. rev-vdW-DF2 relaxed only r²SCAN+rVV10's lowest, or failing that HSE06's. Each of these three functionals has its own lattice, which is held. Forces were brought under 0.025 eV/Å. The charges from −2 to +2 were tried. The screened hybrid is a single point on HSE06's structure. It is r²SCAN with a share of exact exchange that follows the sheet's calculated screening, from 13% at short range to 100% at long range. Spin–orbit coupling is only in the values that name it, which are single points with any moment along the normal. Each listed charge's lowest state in the main cell was tested by our DFT code's search for lower electronic states. A charged cell is corrected to a lone defect by our own form of the dielectric-slab correction (after Komsa and others, Phys. Rev. X 4, 031044), with r²SCAN+rVV10's static polarisabilities and the far atoms' potentials. The large cell has 192 sites.", "lab_check_and_known_error": "This kind missed its lab check for levels, sites and ionisation energies, and passed it for the type of doping. The levels were measured by tunnelling in Mo and W dichalcogenides on substrates, while these sheets are free, and are themselves uncertain by 0.1 to 0.35 eV. With spin–orbit shifts added, HSE06's one-electron levels missed 21 measured depths by 0.30 eV on average (14% of the gap, against a mark of 10%), mostly by being shallower, and ordered 87% of clearly different pairs rightly. Its charge transition levels missed 12 by 0.29 eV (15%), the screened hybrid's by 0.27 (14%), and both ordered only 55% rightly. HSE06 had the measured type of doping in 24 of 26 cases, and the site, shape or spin in 10 of 14, some of them measured on thicker crystals, and two hosts' ionisation energies missed by 3% on average. Before doubtful measurements were set aside those were 25 of 29, 10 of 15 and, for three hosts, 6%. No formation energy was checked against a measurement. In r²SCAN+rVV10, and mostly in Mo and W dichalcogenides, a cell about twice as large moved formation energies and levels by 0.02 eV on average (under 1% of the mean energy or gap), though a shallow carrier's can move by 0.2. In that functional VASP repeated 49 formation energies to 0.02 eV on average (0.7% of their mean size), and 99 levels to under 0.01 eV (0.3% of the gap). In 59 cases from across this kind, a search with three times the starts found an HSE06 state that was over 0.1 eV lower (4% of a typical gap) at 10 of 195 charges, by up to 0.85 eV, though at none in a Mo or W dichalcogenide.", "definitions": "A defect counts as named while its guests stay near their sites and no other atom leaves its own by most of a bond. Other defects of the same atoms, such as swaps, weren't searched in full. Charge transition levels are thermodynamic, between the lowest shapes and spins found at each charge, and include the weakly screened energy of charging a sheet in vacuum. Of the band gaps, only the screened hybrid's and G₀W₀'s have that energy too, so a level just beyond another method's edge (a negative depth) can be inside a free sheet's gap. The screened hybrid's depths can be a few tenths of an eV too large, as its gap is mostly wider than G₀W₀'s and lacks spin–orbit coupling. A substrate or a dielectric would narrow the gap, and make donors and acceptors shallower. A carrier spreads over the cell if its mean weight on the outer half of the atoms is over 60% of that on all. A charge that is only such a carrier isn't counted, and a method that doesn't hold a charge has no value for its levels. A defect that is positive at mid-gap acts as a donor, and one that is negative as an acceptor, while a neutral one may still be a deep trap. There two charges are given where a level lies within 0.1 eV, and a neutral defect's spread carrier counts as given up. The screening length is 2π times the in-plane polarisability. One-electron levels are Kohn–Sham eigenvalues above that method's valence band, aligned by the far atoms with no charge correction. They're among the ten bands on either side of the last filled one, less those that spread over the cell. Without spin or spin–orbit coupling each holds two electrons. HSE06's solid reservoirs have r²SCAN+rVV10's cells, which are scaled to its own minimum unless they hold layers, chains or molecules. In a limit that is rich in one of the host's elements, the monolayer sets the other's, and no further compound is considered. A method in which the monolayer is unstable against its elements has no such limits. Heights count from the bent sheet, and nearest atoms are in Å from the defect's middle, with z along the normal. Moments are Hirshfeld's. A small v is a vacancy.", "notes": ["In HSE06 and r²SCAN+rVV10 neutral Ga_S is metastable, since the same atoms are lower as another defect, which is described at the end. No barrier between them was calculated, and no other neutral value is of that form.", "At the charge +2 the atoms ended in HSE06 as another defect than when neutral, or didn't settle, so the levels and the stable charges leave it out.", "At the charge +1 the atoms ended in HSE06 as another defect than when neutral, or didn't settle, so the levels and the stable charges leave it out.", "At the charge 0 the atoms ended as another defect than HSE06's, or didn't settle, in rev-vdW-DF2 and r²SCAN+rVV10 in the large cell, so those values are left out.", "In HSE06 the level to the charge -2 lies well inside the conduction band, and isn't listed."], "host_values": {"lattice_constants_Å": {"HSE06": [3.66], "r²SCAN+rVV10": [3.655], "rev-vdW-DF2": [3.683]}, "bonds_in_HSE06_Å": {"Sn–S": [2.56]}, "band_gap_eV": {"HSE06": 2.52, "screened hybrid": 3.58, "r²SCAN+rVV10": 1.95, "rev-vdW-DF2": 1.48, "r²SCAN+rVV10 with spin–orbit coupling": 1.96, "G₀W₀ from r²SCAN, on HSE06's structure": 3.38}, "valence_band_from_the_vacuum_eV": {"HSE06": -7.44, "screened hybrid": -8.03, "r²SCAN+rVV10": -7.11, "rev-vdW-DF2": -6.95, "r²SCAN+rVV10 with spin–orbit coupling": -7.11}, "static_screening_length_in_r²SCAN+rVV10_Å": 46.2, "carriers_trapped_by_the_perfect_sheet": {"about": "In the same cells and methods, the sheet with no defect was searched for a pair of holes or of electrons that traps itself, from joined atoms and broken bonds, and in HSE06 for a single carrier, from a few distortions. A positive depth means that they are lower trapped than in the band, and a negative one that the state is metastable. No barrier to trapping was calculated, and none of this was checked against a measurement.", "states": [{"carriers": "two holes", "structure_in_HSE06": "Of the host's atoms, these have drawn together: S–S from 3.66 to 2.11 Å. Of the host's atoms, these have drawn apart: S–Sn from 2.56 to 3.73 Å and S–Sn from 2.56 to 3.74 Å. The sheet bends by 0.2 Å across the cell.", "transition": "(+2/0)", "above_the_valence_band_eV": {"HSE06": 0.08, "screened hybrid": 0.51, "r²SCAN+rVV10": -0.37}}]}, "formation_energy_eV_per_formula_unit": {"HSE06": -1.36, "r²SCAN+rVV10": -1.38, "rev-vdW-DF2": -1.11}}, "formation_energy_when_neutral_eV": {"caution": "Some of these results are doubtful; see the notes after them.", "from solid Ga (Cmce) and α-S": {"HSE06": 2.44, "r²SCAN+rVV10": 2.71}, "on the two limits": "They are lower bounds, since a guest's own compounds with the host's elements may form first, which can raise them by several eV.", "Sn-rich, with Ga from solid Ga (Cmce)": {"HSE06": 1.76, "r²SCAN+rVV10": 2.02}, "S-rich, with Ga from solid Ga (Cmce)": {"HSE06": 2.44, "r²SCAN+rVV10": 2.71}, "notes_on_the_results": {"caution": ["At the charge 0 the same atoms were 0.1 eV lower as another defect, in HSE06, which isn't counted."]}}, "charge_with_the_Fermi_level_at_mid_gap": {}, "charges_stable_within_the_gap": {"HSE06": [0, -1], "screened hybrid": [0, -1]}, "charge_transition_levels": [{"transition": "(0/-1)", "caution": "Some of these results are doubtful; see the notes after them.", "from_the_vacuum_eV": {"HSE06": -5.4, "screened hybrid": -5.42, "r²SCAN+rVV10": -5.37, "r²SCAN+rVV10 with spin–orbit coupling": -5.37}, "above_the_valence_band_eV": {"HSE06": 2.05, "screened hybrid": 2.6, "r²SCAN+rVV10": 1.74, "r²SCAN+rVV10 with spin–orbit coupling": 1.74}, "below_the_conduction_band_eV": {"HSE06": 0.48, "screened hybrid": 0.98, "r²SCAN+rVV10": 0.21, "r²SCAN+rVV10 with spin–orbit coupling": 0.21}, "notes_on_the_results": {"caution": ["At the charge 0 the same atoms were 0.1 eV lower as another defect, in HSE06, which isn't counted."]}}], "agreement_of_the_methods": "HSE06 and r²SCAN+rVV10 agree on the sign of the formation energy from the elements, and span 0.27 eV, or 10% of the largest. From the vacuum, the 3 functionals' (0/-1) levels span 0.05 eV, or 2% of HSE06's gap.", "states": [{"charge": 0, "method": "HSE06", "net_spin_μB": 1, "structure": "One Ga lies 1.29 Å beyond the sheet's outer plane of atoms, with 1 S at 2.55 Å and 1 Sn at 2.97 Å. A site of S is empty, and around it Sn–Sn is 3.45, 3.82 and 3.97 Å, against 3.66 Å in the perfect sheet. Of the host's atoms, these have drawn apart: S–Sn from 2.56 to 3.10 Å. The sheet bends by 0.2 Å across the cell.", "largest_moments_μB": ["Sn 0.30", "S 0.15", "S 0.14", "S 0.14", "S 0.10"], "Bader_charges_e": ["Ga +0.59"], "one_electron_levels_in_the_gap_eV": {"HSE06": ["0.83: up, filled, 60% on S, 28% on Sn, 12% on Ga", "1.51: up, filled, 63% on S, 36% on Sn", "0.91: down, filled, 59% on S, 28% on Sn, 13% on Ga", "2.37: down, empty, 63% on S, 36% on Sn"], "r²SCAN+rVV10 with spin–orbit coupling": ["0.78: filled", "0.84: filled", "1.38: filled", "1.83: empty"]}, "nearest_atoms": ["Ga -0.55 -0.60 2.70", "Sn 0.69 -1.34 0.11", "S -1.64 -2.66 1.67", "Sn 2.46 1.62 -0.06", "Sn -1.48 1.74 -0.54", "S -2.98 0.66 1.27", "S -1.29 3.62 1.21", "S 2.34 3.82 1.41", "S 0.53 2.70 -1.64", "S 2.54 -0.57 -1.50", "S 4.29 0.58 1.52", "S -1.36 -0.47 -1.61", "S 2.57 -2.62 1.63", "Sn -3.11 -1.52 -0.06"]}, {"charge": -1, "method": "HSE06", "net_spin_μB": 0, "structure": "One Ga lies 1.09 Å beyond the sheet's outer plane of atoms, with 2 S at 2.71 Å and 1 Sn at 2.84 Å. A site of S is empty, and around it Sn–Sn is 3.38, 3.80 and 3.88 Å, against 3.66 Å in the perfect sheet. Of the host's atoms, these have drawn apart: S–Sn from 2.56 to 3.07 Å and S–Sn from 2.56 to 3.19 Å. The sheet bends by 0.2 Å across the cell.", "Bader_charges_e": ["Ga +0.52"], "one_electron_levels_in_the_gap_eV": {"HSE06": ["0.16: filled, 92% on S, 8% on Sn", "0.28: filled, 66% on S, 26% on Ga, 8% on Sn", "0.90: filled, 57% on S, 26% on Sn, 17% on Ga", "1.36: filled, 62% on S, 35% on Sn"], "r²SCAN+rVV10 with spin–orbit coupling": ["0.17 (×2): filled", "0.26 (×2): filled", "0.85 (×2): filled", "1.28 (×2): filled"]}, "charge_correction_eV": 0.56, "nearest_atoms": ["Ga -0.75 0.46 2.50", "Sn 0.70 -2.45 0.33", "Sn -0.97 0.41 -0.34", "S -1.04 2.97 1.57", "S -3.11 -0.56 1.64", "Sn 2.81 0.68 -0.57", "S 2.59 2.53 1.20", "S 4.35 -0.36 1.23", "S 2.68 -1.50 -1.64", "S 2.82 -3.67 1.56", "S 0.83 1.73 -1.72", "S -1.29 -3.73 1.66", "S -1.31 -1.70 -1.60"]}], "lowest_neutral_shapes_of_the_search": [{"method": "r²SCAN+rVV10, roughly, in the small cell", "above_the_lowest_eV": 0.0, "net_spin_μB": 1, "structure": "One Ga lies 1.22 Å beyond the sheet's outer plane of atoms, with 1 S at 2.54 Å and 1 Sn at 2.94 Å. A site of S is empty, and around it Sn–Sn is 3.39, 3.72 and 3.89 Å, against 3.66 Å in the perfect sheet. Of the host's atoms, these have drawn apart: S–Sn from 2.57 to 3.06 Å."}, {"method": "r²SCAN+rVV10, roughly, in the small cell", "above_the_lowest_eV": 0.37, "net_spin_μB": 1, "structure": "One Ga lies 0.08 Å inwards and 0.06 Å sideways from a site of S, with 3 Sn at 2.60, 2.70 and 2.73 Å."}, {"method": "r²SCAN+rVV10, roughly, in the small cell", "above_the_lowest_eV": 0.39, "net_spin_μB": 3, "structure": "One Ga lies 0.41 Å outwards from a site of S, with 3 Sn at 2.91 (×2) and 2.93 Å."}], "the_same_neutral_atoms_as_another_defect": {"lower_by_eV": {"HSE06": 0.1, "r²SCAN+rVV10": 0.1}, "method": "HSE06", "net_spin_μB": 1, "structure": "One Ga lies 1.30 Å beyond the sheet's outer plane of atoms, bridging two atoms, with 1 S at 2.72 Å and 1 Sn at 2.89 Å. A site of S is empty, and around it Sn–Sn is 3.44, 3.74 and 3.98 Å, against 3.66 Å in the perfect sheet. Of the host's atoms, these have drawn apart: S–Sn from 2.56 to 3.07 Å. The sheet bends by 0.2 Å across the cell."}, "run_times": ["r²SCAN+rVV10 single point in our DFT code (36 atoms): 12 s on 4 vCPUs (AMD EPYC).", "r²SCAN+rVV10 rough relaxations of the search, up to eight in turn, in our DFT code, 21 runs (36 atoms): 69 to 2,657 s each on 4 vCPUs (AMD EPYC 9755).", "relaxations with a learned potential, and not DFT (36 atoms): 3 s on one shared H100.", "r²SCAN+rVV10 single point in our DFT code, 7 runs (108 atoms): 27 to 151 s each on 16 vCPUs (AMD EPYC, AMD EPYC 9755, Intel Xeon Platinum 8488C).", "r²SCAN+rVV10 relaxation in our DFT code, 16 runs (108 atoms): 106 to 1,728 s each on 16 vCPUs (AMD EPYC 9755, Intel Xeon 6975P-C).", "HSE06 single point in our DFT code (108 atoms): 14 s on one H100.", "HSE06 relaxation in our DFT code, 21 runs (108 atoms): 13 to 58 s each on one H100.", "r²SCAN+rVV10 search for a lower electronic state in our DFT code, 6 runs (108 atoms): 174 to 276 s each on 16 vCPUs (AMD EPYC 9755, Intel Xeon 6975P-C).", "HSE06 search for a lower electronic state in our DFT code, 6 runs (108 atoms): 27 to 33 s each on one H100.", "screened hybrid single point in our DFT code (108 atoms): 26 s on one H200.", "screened hybrid single point with a search for a lower electronic state in our DFT code, 5 runs (108 atoms): 35 to 73 s each on one H100.", "rev-vdW-DF2 single point in our DFT code (108 atoms): 23 s on 16 vCPUs (AMD EPYC).", "rev-vdW-DF2 relaxation with a search for a lower electronic state in our DFT code, 5 runs (108 atoms): 109 to 404 s each on 16 vCPUs (AMD EPYC 9755).", "r²SCAN+rVV10 spin–orbit single point in our DFT code (108 atoms): 13 s on one H200.", "r²SCAN+rVV10 spin–orbit single point with a search for a lower electronic state in our DFT code, 5 runs (108 atoms): 11 to 39 s each on one H100.", "r²SCAN+rVV10 single point in our DFT code (192 atoms): 11 s on one H200.", "r²SCAN+rVV10 relaxation in our DFT code, 5 runs (192 atoms): 17 to 36 s each on one H100."]}